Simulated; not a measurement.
{"formula": "Zr3Pd4Sb4", "space_group": "Pm", "property": "orbital make-up of the electronic states", "method": {"name": "r²SCAN, with Löwdin's projections of the states", "program": "our DFT code", "known_error": "In our tests on 61 crystals, our DFT code and VASP agreed within 0.05 eV on a centre and 1 point on a share nine times in ten, but another choice of orbitals often changes a share by 10 to 60% of itself, and typically moves a centre by 0.1 eV, or by 0.3 for an early metal's d and 0.7 for a metal's p."}, "notes": ["Our DFT code projects the states on free atoms' orbitals, made orthogonal by Löwdin's method, and our own script averages over energy, so counts and shares are approximate.", "A shell's centre is the mean energy of the middle 80% of its filled states, over all its element's atoms, and its marks are the means around their 10% and 90% points. Its count includes its share of the bonds, so a formally empty shell has one too.", "Energies are from the Fermi level, and states are counted down to −12 eV, or −17 for Zr 4d, Sb 5s and Sb 5p. A shell may have gaps between its marks, so its centre is a mean and needn't be a level. Weight in a distant band can pull a mark far out, and the centre too.", "Densities of states are of both spins, and are converged to about 5%, except beside narrow peaks and in dips. Those at the Fermi level are averaged over about 0.1 eV, so beside a steep edge they take in its tail.", "The rest of the states lies in shells that aren't named, such as most elements' outer s, or in no orbital, as between the atoms. Most metals' empty p shells aren't projected on, so their neighbours' counts and shares take in part of that weight.", "These states are calculated without spin–orbit coupling, which would split Sb 5p."], "values": {"filled_shells": {"Zr 4d": {"electrons_per_atom": 3.1, "centre_eV": -2.51, "lower_mark_eV": -6.5, "upper_mark_eV": -0.7}, "Pd 4d": {"electrons_per_atom": 9.3, "centre_eV": -3.64, "lower_mark_eV": -5.2, "upper_mark_eV": -1.9}, "Sb 5s": {"electrons_per_atom": 1.5, "centre_eV": -10.27, "lower_mark_eV": -11.1, "upper_mark_eV": -5.7}, "Sb 5p": {"electrons_per_atom": 3.6, "centre_eV": -3.65, "lower_mark_eV": -5.8, "upper_mark_eV": -1.1}}, "states_at_the_fermi_level_per_eV_per_atom": 0.19, "mean_states_per_eV_per_atom_in_ranges_from_the_fermi_level": {"−1.5 to 0 eV": 0.51, "−0.3 to 0 eV": 0.14, "0 to 0.3 eV": 0.44, "0 to 1.5 eV": 0.58}, "shares_at_the_fermi_level_percent": {"Zr 4d": 56, "Sb 5p": 19, "Pd 4d": 18, "Sb 5s": 1, "the rest": 5}, "states_at_the_fermi_level_per_eV_per_atom_of_its_element": {"Zr 4d": 0.4, "Pd 4d": 0.096, "Sb 5s": 0.008, "Sb 5p": 0.1}}, "structure": {"cell": {"a": 6.907, "b": 4.193, "c": 7.987, "beta": 90.66}, "sites": [["Zr", "1a", 0, 0, 0], ["Zr", "1a", 0.4883, 0, 0.1052], ["Zr", "1b", 0.5602, 0.5, 0.5006], ["Pd", "1a", 0.4128, 0, 0.7389], ["Pd", "1a", 0.8797, 0, 0.3647], ["Pd", "1b", 0.1815, 0.5, 0.2336], ["Pd", "1b", 0.6573, 0.5, 0.864], ["Sb", "1a", 0.2702, 0, 0.4256], ["Sb", "1a", 0.8088, 0, 0.6854], ["Sb", "1b", 0.2616, 0.5, 0.8998], ["Sb", "1b", 0.777, 0.5, 0.1824]], "relaxed_in": "r²SCAN", "starting_structure": "a calculated one from the Open Quantum Materials Database"}, "ground_state": {"method": "r²SCAN", "program": "our DFT code", "energy_above_hull_meV_per_atom": 75, "magnetic_order": "none"}, "notes_on_the_results": {"notes": ["Within 1.5 eV of the Fermi level the density of states, per eV and atom and averaged over about 0.1 eV, is highest (0.94) at −0.90 eV. Within 1.5 eV of the Fermi level it is lowest (0.14) at −0.15 eV.", "The remaining notes are on the crystal's structure and ground state.", "The crystal lies 75 meV per atom above another structure of this formula, one from OQMD in space group I-42m."]}, "run_times": {"this_property": ["Our DFT code, r²SCAN single point with density of states (11 atoms, 225 k-points, 1,440-point k-mesh for the density of states): 99 s on 16 vCPUs (AMD EPYC)."]}}